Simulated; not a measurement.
{"formula": "Na2Ag2ThS4", "space_group": "C2/m", "property": "electric field gradients and quadrupole couplings", "method": {"name": "r²SCAN", "program": "dft", "known_error": "In our tests on 74 crystals, 83 quadrupole couplings of various elements lay typically 10% from the measured ones, and within 25% four times in five, though small ones can be far off."}, "notes": ["The gradients are for atoms at rest. Vzz is the tensor's principal value of largest size. A coupling is the size of eQVzz/h, for the isotope's tabulated quadrupole moment Q (Stone, IAEA, INDC(NDS)-0833, 2021). A site's number counts its element's sites in the structure's order.", "Spin–orbit coupling is left out, which can move the gradients at and beside Th. In our tests it moved some heavy elements' by next to nothing, and Bi's in Bi₂Se₃ by over half.", "We haven't compared a gradient at Th with measurement, so the known error doesn't cover it.", "The remaining notes are on the crystal's structure and ground state.", "r²SCAN puts Cu's and Ag's filled d levels too high, so such a compound's gap is typically 0.6 to 1.1 eV too narrow, and can close."], "caution": "Some of these results are doubtful; see the notes after them.", "values": {"sites": {"Na": {"Vzz_1e21_V_per_m2": 0.93, "asymmetry": 0.02, "Vzz_axis": "at 85° to its shortest bond (to S)", "isotope": "23Na", "quadrupole_coupling_size_MHz": 2.33, "highest_NQR_line_MHz": 1.17}, "Ag": {"Vzz_1e21_V_per_m2": -2.67, "asymmetry": 0.83}, "Th": {"Vzz_1e21_V_per_m2": 18.1, "asymmetry": 0.12, "isotope": "229Th", "quadrupole_coupling_size_MHz": 1362, "highest_NQR_line_MHz": 408}, "S1": {"Vzz_1e21_V_per_m2": 5.58, "asymmetry": 0.81, "isotope": "33S", "quadrupole_coupling_size_MHz": 9.36, "highest_NQR_line_MHz": 5.17}, "S2": {"Vzz_1e21_V_per_m2": 5.06, "asymmetry": 0.25, "isotope": "33S", "quadrupole_coupling_size_MHz": 8.5, "highest_NQR_line_MHz": 4.29}}}, "structure": {"cell": {"a": 15.14, "b": 4.1, "c": 7.659, "beta": 118.69}, "sites": [["Na", "4i", 0.1536, 0, 0.549], ["Ag", "4i", 0.3239, 0, 0.0388], ["Th", "2a", 0, 0, 0], ["S", "4i", 0.2112, 0, 0.2123], ["S", "4i", 0.4879, 0, 0.7383]], "relaxed_in": "r²SCAN", "starting_structure": "a calculated one from the Alexandria database"}, "ground_state": {"method": "r²SCAN", "program": "dft", "energy_above_hull_meV_per_atom": 48, "magnetic_order": "none"}, "notes_on_the_results": {"notes": ["Where the asymmetry is near 1, Vzz's sign and axis say little."]}, "run_times": {"this_property": ["r²SCAN single point with electric field gradients (9 atoms, 200 k-points): 30 s on 4 vCPUs (Intel Xeon)."]}}